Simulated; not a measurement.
{"formula": "GaAlTe2", "space_group": "P-6m2", "property": "dielectric response", "method": {"name": "r²SCAN perturbation theory for the field, and r²SCAN+rVV10 finite displacements for the vibrations, at 0 K", "program": "dft", "known_error": "In our tests against measurements, in r²SCAN, electronic permittivities of main-group and closed-shell compounds were typically 4% too high (65 crystals), and static ones under 20 were 4% off (85, mostly measured at room temperature)."}, "notes": ["In our tests on crystals that have gaps under 1.5 eV and no Pb or Bi, the electronic permittivity was up to 40% off.", "The indices and the reflectance, at normal incidence, hold well below the gap and above the vibrations, and the polarisability is by Clausius and Mossotti's relation. A single permittivity is a mean over directions, and the single index and the reflectance follow from the mean electronic permittivity. The principal indices are listed lowest first, and the birefringence is their spread.", "Tensors have x along a and y in the plane of a and b, and a Born tensor is that of the atom at its site's listed position, with a row for each direction of the field. An element's sites are numbered in the structure's order.", "The listed frequencies are harmonic, at Γ and transverse, with each degenerate set given once. Stability away from Γ wasn't calculated.", "The static permittivity is for a cell that keeps its shape, so it leaves out any part from a piezoelectric strain.", "The values leave out spin–orbit coupling.", "The remaining notes are on the crystal's structure and ground state.", "Without spin–orbit coupling, a narrow gap in r²SCAN+rVV10 of a compound of Sb, Te, Hg or Tl can be too wide as well as too narrow."], "caution": "Some of these results are doubtful; see the notes after them.", "values": {"static_permittivity": 9.35, "electronic_permittivity": 7.79, "ionic_permittivity": 1.56, "refractive_index": 2.79, "principal_refractive_indices": [2.524, 2.916, 2.916], "birefringence": 0.393, "reflectance_below_the_gap": 0.223, "electronic_polarisability_Å3_per_formula_unit": 20.4, "static_permittivity_tensor": [[10.7, 0, 0], [0, 10.7, 0], [0, 0, 6.66]], "electronic_permittivity_tensor": [[8.51, 0, 0], [0, 8.51, 0], [0, 0, 6.37]], "born_charges_e": [{"site": "Ga", "mean": 1.63, "tensor": [[2.08, 0, 0], [0, 2.08, 0], [0, 0, 0.73]]}, {"site": "Al", "mean": 1.6, "tensor": [[1.97, 0, 0], [0, 1.97, 0], [0, 0, 0.86]]}, {"site": "Te1", "mean": -1.59, "tensor": [[-1.96, 0, 0], [0, -1.96, 0], [0, 0, -0.85]]}, {"site": "Te2", "mean": -1.64, "tensor": [[-2.09, 0, 0], [0, -2.09, 0], [0, 0, -0.74]]}], "infrared_active_frequencies_cm-1": [18, 181, 199, 262, 281], "permittivity_that_each_adds": [0.0, 0.79, 0.04, 0.67, 0.05], "other_optical_frequencies_cm-1": [32, 46, 50, 97, 102, 175, 264, 287, 438], "highest_polar_longitudinal_frequency_cm-1": 285}, "structure": {"cell": {"a": 4.076, "c": 17.142}, "sites": [["Ga", "2g", 0, 0, 0.0708], ["Al", "2h", "1/3", "2/3", 0.4253], ["Te", "2g", 0, 0, 0.3513], ["Te", "2i", "2/3", "1/3", 0.144]], "relaxed_in": "r²SCAN+rVV10", "starting_structure": "a calculated one, made by putting other elements into a structure from the Materials Project or the Crystallography Open Database and relaxing it with the learned potential PET-OMat"}, "ground_state": {"method": "r²SCAN+rVV10", "program": "dft", "energy_above_hull_meV_per_atom": 14, "magnetic_order": "none"}, "notes_on_the_results": {"notes": ["The least direct gap is only 1.45 eV in r²SCAN+rVV10, whose gaps are usually too narrow, so the electronic permittivity and the figures that grow with it may be too large. In our tests r²SCAN's ε∞ was 7% above measurement in GaAs, but 29% in Cu₂O, whose band edge has d states.", "Of the 1.56 that the ions add to the mean permittivity, 0.79 comes from the vibration at 181 cm⁻¹ (kinetic energy 64% Ga and 36% Te) and 0.67 from that at 262 cm⁻¹ (82% Al and 18% Te). The polar vibrations' mean frequency, weighted by what each adds and taken over inverse squares, is 209 cm⁻¹. That leaves out those under 181 cm⁻¹, which together add under 0.01.", "The lowest optical vibration's kinetic energy is 74% Te and 16% Ga, and the highest one's 97% Al.", "The lowest frequency is too near zero to tell whether the crystal would distort, since for such a vibration a real one under 20 cm⁻¹ can't be told from an imaginary one.", "The remaining notes are on the crystal's structure and ground state.", "The crystal lies 14 meV per atom above another structure of this formula, one from our own calculations in space group Cm."]}, "run_times": {"this_property": ["r²SCAN+rVV10 finite-difference Γ-point phonons with their ground state (8 atoms, 128 k-points): 2.3 min on 4 vCPUs (Intel Xeon 6975P-C).", "r²SCAN DFPT permittivity and Born charges with their ground state (8 atoms, 128 k-points, 363-point k-mesh for the density and further k-points of its own for the field's response): 68 s on 4 vCPUs (Intel Xeon 6975P-C).", "Together these used 14 vCPU-minutes."]}}